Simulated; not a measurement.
{"formula": "VPd2Au2", "space_group": "I4/mmm", "property": "relaxed structure and formation energy", "method": {"name": "r²SCAN", "program": "dft", "known_error": "On magnetic metals in our tests, it missed measured formation enthalpies by 0.08 eV per atom and volumes by 2% on average. Its competing phases and elements may have used any of our builds. Put on one zero, their energies agreed within 0.13 meV per atom in nine of ten, but about one magnetic run in fifty ended in another state."}, "notes": ["A learned potential took the relaxation's first steps, and DFT finished it. No distortion of lower symmetry was looked for, except any that an order of spins or orbitals brings, so the crystal may be unstable against one.", "In our tests the cohesive energies of 22 transition metals missed by 0.4 eV per atom on average, and a compound carries its elements' errors in proportion.", "The states at the Fermi level are averaged over about 0.1 eV.", "The formation energy is relative to bcc V, fcc Pd (ferromagnetic in r²SCAN, unlike the real metal; the moments lower that metal by about 10 meV per Pd atom) and fcc Au.", "Our list of phases has no other structure of this formula, so none was compared.", "r²SCAN can give a metal moments that are too large, or that the real one lacks, and can choose the wrong order."], "caution": "Some of these results are doubtful; see the notes after them.", "values": {"formation_energy_eV_per_atom": -0.183, "energy_above_hull_meV_per_atom": 27, "cohesive_energy_eV_per_atom": 4.13, "band_gap_eV": 0.0, "states_at_fermi_level_per_eV_per_atom": 0.71, "unenhanced_sommerfeld_coefficient_mJ_per_K2_per_mol_of_atoms": 1.68, "density_g_per_cm3": 13.83, "volume_Å3_per_atom": 15.79, "magnetic_order": "antiferromagnetic", "kind_of_order_is_decided_in_this_method": true, "net_moment_μB_per_formula_unit": 0.0, "formation_energy_with_spin_orbit_eV_per_atom": -0.184, "band_gap_with_spin_orbit_eV": 0.0, "states_at_fermi_level_with_spin_orbit_per_eV_per_atom": 0.72, "dimensions_of_bonding": 3, "is_polar": false, "nearest_neighbours_Å": {"V–Pd": 2.68, "Au–Au": 2.81}, "neighbours": {"V": "8 Pd at 2.68 Å and 4 V at 2.81 Å [cuboctahedron]", "Pd": "4 V at 2.68 Å, 4 Pd at 2.81 Å and 4 Au at 2.90 Å [cuboctahedron]", "Au": "8 Au (4 at 2.81 and 4 at 2.95 Å) and 4 Pd at 2.90 Å [cuboctahedron]"}, "shortest_distances_of_other_pairs_Å": {"V–Au": 3.9}, "lowest_mixture_of_other_formulas": [{"formula": "VPd3Au2", "space_group": "Cmmm", "share_of_atoms": 0.462, "formation_energy_eV_per_atom": -0.213, "structure_is_from": "Alexandria"}, {"formula": "VPdAu", "space_group": "C2/c", "share_of_atoms": 0.369, "formation_energy_eV_per_atom": -0.256, "structure_is_from": "Alexandria"}, {"formula": "Pd3Au8", "space_group": "C2/m", "share_of_atoms": 0.169, "formation_energy_eV_per_atom": -0.099, "structure_is_from": "Alexandria"}], "energy_above_that_mixture_meV_per_atom": 27}, "structure": {"cell": {"a": 2.813, "c": 19.96}, "sites": [["V", "2a", 0, 0, 0], ["Pd", "4e", 0, 0, 0.4101], ["Au", "4e", 0, 0, 0.1954]], "relaxed_in": "r²SCAN", "before_relaxation": {"source": "a calculated one from the Alexandria database", "space_group": "I4/mmm", "cell": {"a": 2.839, "c": 19.848}, "sites": [["V", "2a", 0, 0, 0], ["Pd", "4e", 0, 0, 0.4118], ["Au", "4e", 0, 0, 0.1952]]}}, "notes_on_the_results": {"notes": ["The values with spin–orbit coupling rest on a further run, with no atom moved and the spins started along c. All the others leave it out. The coupling's change in the states at the Fermi level is only rough, above all near a band's edge, since its tetrahedra aren't corrected for the bands' curvature.", "The hull is built from a list of measured and predicted phases of these elements, in the same method. Most of those were relaxed by a learned potential and then loosely by DFT, which in a few left the potential's cell as it was. Where a further search of such a phase's structure and magnetic order ended lower and lowers the hull, that result counts.", "In its magnetic order, a distortion strains the crystal by up to 0.6% and shifts atoms by up to 0.01 Å, which is averaged out in the structure that is given."]}, "run_times": {"relaxation_and_ground_state": ["The learned potential PET-OMat, first guess at the structure, which DFT may not use (5 atoms): 8 s on 4 vCPUs (AMD EPYC).", "r²SCAN single point, 9 runs: from 6 s (5 atoms, 400 k-points, light settings) to 22 s (5 atoms, 1,323 k-points, spin-polarised) on 4 vCPUs (AMD EPYC), summing to 1.9 min.", "r²SCAN single point, 5 runs (spin-polarised): from 11 s (10 atoms, 196 k-points, light settings) to 72 s (20 atoms, 400 k-points, light settings) on 16 vCPUs (AMD EPYC), summing to 2.3 min.", "r²SCAN relaxation (5 atoms, 484 k-points, spin-polarised, 5 steps): 24 s on 4 vCPUs (AMD EPYC).", "r²SCAN relaxation, 2 runs (10 atoms, spin-polarised): 21 s (315 k-points, 5 steps) and 23 s (560 k-points, 4 steps) on 16 vCPUs (AMD EPYC).", "r²SCAN single point with band energies (10 atoms, 560 k-points, bands at 431 k-points, spin-polarised): 32 s on 16 vCPUs (AMD EPYC).", "r²SCAN single point with density of states (10 atoms, 120 k-points, 960-point k-mesh for the density of states, spin-polarised): 19 s on 16 vCPUs (AMD EPYC).", "r²SCAN+SOC single point with density of states (10 atoms, 120 k-points, 960-point k-mesh for the density of states): 73 s on 16 vCPUs (AMD EPYC).", "Together these used 92 vCPU-minutes."]}}